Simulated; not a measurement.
{"formula": "Mg2HgTe3", "space_group": "Cc", "property": "point defect", "of": {"defect": "Mg vacancy", "site": ["Mg", "4a", 0.0044, 0.2496, 0.5006]}, "method": {"name": "r²SCAN+rVV10 supercell at one k-point, searched from several starting structures in PBEsol, corrected for its size, and set against HSE06's band edges", "program": "VASP 6.6.1, with our DFT code for the band edges and the permittivity, and pydefect 0.10.1 for the correction", "known_error": "This sort of defect wasn't checked systematically, but donors' levels deeper than 0.1 eV were 0.4 eV from measured ones on average, and anion vacancies' 0.6 eV, and localised holes were up to 0.8 eV too deep; formation energies were 0.5 eV off for Schottky and Frenkel pairs, nearly all in halides, and a like calculation of neutral oxygen vacancies was 0.8 eV off."}, "notes": ["Charges from +4 to −2 were calculated, in a supercell of 48 atoms whose images lie 12.1 Å apart. There, at one mean-value k-point, away from Γ, VASP relaxed 39 defect structures with PBEsol, and then, with r²SCAN+rVV10, the best at each charge that the defect held. A relaxation stops, often at its first step in the second functional, once it is predicted to gain under 4 meV more in the first or 8 meV in the second, and that gain is counted. One that runs out of steps may have up to 50 meV left. The size correction (after Kumagai and Oba) uses a static permittivity of 10.3 to 11.1 by axis. Of two sites it is on the one that is lowest at a charge of −2, by 0.01 eV in PBEsol. Its other charges were started only there, and on another site its levels may differ.", "The remaining notes are on the crystal's structure and ground state.", "The gap in r²SCAN+rVV10 is typically 20 to 30% too narrow, by our tests.", "With spin–orbit coupling a gap in r²SCAN+rVV10 is usually too narrow, so it needn't be nearer the real one than the gap without."], "caution": "Some of these results are doubtful; see the notes after them.", "structure": {"cell": {"a": 7.917, "b": 13.709, "c": 7.936, "beta": 109.59}, "sites": [["Mg", "4a", 0, 0.0827, 0], ["Mg", "4a", 0.0044, 0.2496, 0.5006], ["Hg", "4a", 0.0025, 0.4159, 0.9991], ["Te", "4a", 0.3739, 0.0854, 0.1207], ["Te", "4a", 0.3771, 0.253, 0.6286], ["Te", "4a", 0.3832, 0.4161, 0.128]], "relaxed_in": "r²SCAN+rVV10", "starting_structure": "a calculated one from the Alexandria database"}, "values": {"host_band_gap_eV": 2.08, "stable_charges": [2, -1, -2], "further_charges_may_be_stable": true, "transition_levels": [{"charges": "+2/-1", "above_valence_band_eV": null, "below_conduction_band_eV": null}, {"charges": "-1/-2", "above_valence_band_eV": 0.93, "below_conduction_band_eV": 1.15, "kind": "hole localised at the defect"}], "formation_energy_with_fermi_level_at_valence_band_top_eV": {"+2": 1.07, "0": 1.98, "-1": 2.4, "-2": 3.33}, "formation_energy_with_fermi_level_in_mid_gap_eV": 1.26, "growth_for_these_energies": {"favours_the_defect": "most", "chemical_potentials_from_elements_at_0_K_eV": {"Mg": -1.97}, "in_equilibrium_with": ["the phases into which the crystal would decompose, in its place", "solid MgTe from the Materials Project", "solid MgTe₂ from the Materials Project"]}, "opposite_growth": {"chemical_potentials_from_elements_at_0_K_eV": {"Mg": -1.74}, "in_equilibrium_with": ["the phases into which the crystal would decompose, in its place", "elemental Hg", "solid HgTe from the Materials Project", "solid MgTe from the Materials Project"], "adds_to_formation_energy_eV": 0.23}, "unpaired_electrons": {"+2": 0, "-1": 1, "-2": 0}, "capture_of_a_carrier": {"charge_before": -1, "captures": "electron", "zero_phonon_line_eV": 1.15, "relaxation_energy_eV": 0.37, "mean_phonon_energy_meV": 18, "huang_rhys_factor": 20.6, "classical_barrier_to_nonradiative_capture_eV": 0.41, "emission_peak_if_radiative_eV": 0.78, "emission_width_at_300_K_eV": 0.33}}, "ground_state": {"method": "r²SCAN+rVV10", "program": "our DFT code", "energy_above_hull_meV_per_atom": 12, "magnetic_order": "none"}, "notes_on_the_results": {"notes": ["Aligned by the mean electrostatic potential, HSE06's valence-band top lies 0.25 eV below r²SCAN+rVV10's, and its conduction-band bottom 0.12 eV above r²SCAN+rVV10's, whose gap is 1.71 eV with the supercell's settings. These values leave out spin–orbit coupling, which narrows the ground state's gap by 0.24 eV. Unless it is said below, a deep level stays put while those edges move, so its depth changes by that edge's shift.", "The level (+2/−1) isn't settled, since if the localised hole comes out too deep, it comes out too near the valence band. The crossing (+2/−2) doesn't depend on that, and lies 0.57 eV above the valence-band top. At the level (−1/−2) the hole is localised on a single Te (one with 1 Hg and 2 Mg neighbours). Its energy is taken from the orbital that it empties, in the distorted cell with that orbital filled, since r²SCAN would spread it out, and moves with the valence-band top from r²SCAN to HSE06.", "At a charge of −2, its 4 nearest Te (at first 2.78 Å away) move about 0.25 Å inwards. At a charge of +2, one Te atom nearby moves 3.4 Å, into the empty site, and then has 3 Te at 2.96 Å. At a charge of −1 the defect has the localised hole. 63% of its orbital is on one Te, with 6% on another Te, 4.5 Å away. The first Te's 2 bonds to Mg, of 2.75 Å, lengthen by 0.08 Å, and its bond to Hg, of 2.74 Å, lengthens by 0.12 Å. The Te moves 0.41 Å relative to those neighbours.", "At a charge of 0 it or the atoms near it can rearrange, but the best such structure that was found misses being stable by 0.03 eV where it comes nearest: one Te atom nearby moves 1.1 Å towards the site, and then has 1 Hg at 2.84 Å, 1 Te at 2.87 Å and 1 Mg at 2.91 Å, while one other Te atom moves 0.7 Å.", "These energies put the crystal 12 meV per atom above its competing phases of other formulas, which is within the functional's error, so it is taken as level with them, which narrows the chemical potentials' range or fixes them.", "At a charge of −1 the defect can capture an electron from the conduction-band bottom, which frees 1.15 eV. The atoms then move, by 7.2 amu^½ Å in mass-weighted distance, and give 0.37 eV to phonons, so the emission peaks at 0.78 eV. Of that relaxation, 0.07 eV is the correction for the cell's size, mostly for the ions' polarisation beyond it. The motion and its forces are only those within the cell. By the forces that set off that motion, the phonons' mean energy is 18 meV, and so the Huang–Rhys factor is 21. That makes the band 0.19 eV wide at half its height in the cold, and 0.33 eV at 300 K. The two states' parabolas cross 0.41 eV up, which is the classical barrier to capture without light. Any error in HSE06's gap passes into these energies. Stiff modes rule the phonons' mean energy, so the Huang–Rhys factor is a lower bound. In our tests in GaN, this method's emission peaks were 0.15 to 0.9 eV too low.", "At a charge of 0 at least one starting structure didn't settle, or rearranged the whole cell, and is left out. At a charge of 0 or above, the vacancy's holes can bond the anions around it in many ways. So further starting structures brought those anions together, or moved one towards the empty site. The most promising new structures, if any, were also relaxed in r²SCAN+rVV10, and count where it finds them clearly lower. A still lower one isn't ruled out.", "These further numbers aren't settled. A state at a charge of +3 isn't counted, since this method can't put a further, loosely held hole on the same footing as the trapped first one. If it is counted, then by r²SCAN+rVV10's own states, at +4, +3, +2, +1, 0, −1 and −2, without the trapped one, (+3/+2) lies 0.01 eV above the valence-band top.", "These numbers aren't settled, and are only for information. Counted from the valence-band top, the runs put the level (+2/−1) at 0.45 eV.", "With the Fermi level less than 0.41 eV below the conduction-band bottom its energy is below zero, so it would form until it had pushed the Fermi level back.", "At a charge of +2 it has in effect become Te on Mg's site beside a vacancy of Te. No barrier to that change was calculated, so a plain vacancy may persist, with other levels. Only the nearest neighbours are listed, so longer bonds may be left out."]}, "run_times": {"this_property": ["Our DFT code, r²SCAN single point, 2 runs (12 atoms): 13 s (3×3×3 k-mesh) and 30 s (96 k-points) on 4 vCPUs (AMD EPYC).", "Our DFT code, r²SCAN single point with band energies (12 atoms, 3×3×3 k-mesh, bands at 80 k-points): 18 s on 16 vCPUs (AMD EPYC).", "Our DFT code, r²SCAN single point with band energies, 4 runs (12 atoms): from 15 s (3×3×3 k-mesh, bands at 8 k-points) to 34 s (60 k-points, bands at 4 k-points) on 4 vCPUs (AMD EPYC), summing to 85 s.", "Our DFT code, HSE06 single point with band energies (12 atoms, 3×3×3 k-mesh, bands at 3 k-points): 2.5 min on 16 vCPUs (AMD EPYC).", "Our DFT code, r²SCAN DFPT Γ-point phonons, permittivity and Born charges with their ground state (12 atoms, 36 k-points, 6×6×6 k-mesh for the density and further k-points of its own for the field's response): 3.6 min on 16 vCPUs (AMD EPYC).", "pydefect, finite-size charge corrections, 40 runs: 2 to 4 s each on 4 vCPUs (AMD EPYC), summing to 1.8 min.", "Its runs, timed or not, include those on the perfect crystal, and any on an element, but not those behind its hull of competing phases."]}}